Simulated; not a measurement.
{"formula": "Cu3Au2Ge", "space_group": "Cmmm", "property": "relaxed structure and formation energy", "method": {"name": "r²SCAN", "program": "dft", "known_error": "On alloys and other crystals with few anions or none in our tests, it missed measured formation enthalpies by 0.05 eV per atom and volumes by 1.5% on average. Its competing phases and elements may have used any of our builds. Put on one zero, their energies agreed within 0.13 meV per atom in nine of ten, but about one magnetic run in fifty ended in another state."}, "notes": ["The values with spin–orbit coupling rest on a further run, with no atom moved. All the others leave it out.", "The hull is built from a list of measured and predicted phases of these elements, in the same method. Most of those were relaxed by a learned potential and then loosely by DFT, which in a few left the potential's cell as it was.", "In our tests the cohesive energies of 22 transition metals missed by 0.4 eV per atom on average, and a compound carries its elements' errors in proportion.", "The states at the Fermi level are averaged over about 0.1 eV.", "A label such as Cu1 counts that element's sites, in the structure's order.", "The formation energy is relative to fcc Cu, fcc Au and diamond Ge.", "Our list of phases has no other structure of this formula, so none was compared."], "values": {"formation_energy_eV_per_atom": 0.032, "energy_above_hull_meV_per_atom": 74, "cohesive_energy_eV_per_atom": 3.7, "band_gap_eV": 0.0, "states_at_fermi_level_per_eV_per_atom": 0.28, "unenhanced_sommerfeld_coefficient_mJ_per_K2_per_mol_of_atoms": 0.67, "density_g_per_cm3": 12.67, "volume_Å3_per_atom": 14.35, "magnetic_order": "none", "formation_energy_with_spin_orbit_eV_per_atom": 0.024, "band_gap_with_spin_orbit_eV": 0.0, "states_at_fermi_level_with_spin_orbit_per_eV_per_atom": 0.29, "dimensions_of_bonding": 3, "is_polar": false, "nearest_neighbours_Å": {"Cu–Ge": 2.62, "Cu–Au": 2.67}, "neighbours": {"Cu1": "2 Ge at 2.62 Å, 6 Au (2 at 2.67, 2 at 2.68 and 2 at 2.69 Å) and 4 Cu at 2.90 Å [cuboctahedron]", "Cu2": "3 Ge (2 at 2.63 and 1 at 2.65 Å), 5 Au (2 at 2.69, 2 at 2.74 and 1 at 2.81 Å) and 4 Cu (2 at 2.72 and 2 at 2.90 Å) [cuboctahedron]", "Au1": "8 Cu (4 at 2.67 and 4 at 2.81 Å) and 4 Au at 2.83 Å [cuboctahedron]", "Au2": "8 Cu at 2.69 Å and 4 Ge at 2.76 Å [cuboctahedron]", "Au3": "8 Cu (2 at 2.68, 2 at 2.69 and 4 at 2.74 Å) and 4 Au (2 at 2.83 and 2 at 2.84 Å) [cuboctahedron]", "Ge": "8 Cu (2 at 2.62, 4 at 2.63 and 2 at 2.65 Å), 2 Au at 2.76 Å and 2 Ge at 2.98 Å [cuboctahedron]"}, "lowest_mixture_of_other_formulas": [{"formula": "CuAu", "space_group": "P4/mmm", "share_of_atoms": 0.5, "formation_energy_eV_per_atom": -0.055, "structure_is_from": "the Materials Project"}, {"formula": "Cu3Au", "space_group": "Pm-3m", "share_of_atoms": 0.333, "formation_energy_eV_per_atom": -0.041, "structure_is_from": "the Materials Project"}, {"formula": "Ge", "share_of_atoms": 0.167}], "energy_above_that_mixture_meV_per_atom": 74}, "structure": {"cell": {"a": 4, "b": 12.064, "c": 7.138}, "sites": [["Cu", "4k", 0, 0, 0.2487], ["Cu", "8n", 0, 0.3265, 0.2621], ["Au", "2b", 0.5, 0, 0], ["Au", "2c", 0.5, 0, 0.5], ["Au", "4i", 0, 0.1665, 0], ["Ge", "4j", 0, 0.1582, 0.5]], "relaxed_in": "r²SCAN", "before_relaxation": {"source": "a calculated one from the Alexandria database", "space_group": "C2/m", "cell": {"a": 4.009, "b": 12.3, "c": 7.261, "beta": 90.73}, "sites": [["Cu", "4i", 0.4999, 0, 0.7524], ["Cu", "8j", 0.0008, 0.1723, 0.2617], ["Au", "2a", 0, 0, 0], ["Au", "2c", 0, 0, 0.5], ["Au", "4g", 0, 0.3328, 0], ["Ge", "4h", 0, 0.342, 0.5]]}}, "notes_on_the_results": {"notes": ["DFT reaches this structure both by itself and after a learned potential has taken the relaxation's first steps. No distortion of lower symmetry was looked for, except any that an order of spins or orbitals brings, so the crystal may be unstable against one.", "The crystal's relaxation began in space group C2/m with 12 atoms in the primitive cell, and ended within 0.03 Å of the higher symmetry of space group Cmmm.", "No lower state came from starting with parallel spins.", "Its electrons could fill whole bands, but these overlap the next by at least 1.93 eV."]}, "run_times": {"relaxation_and_ground_state": ["The learned potential PET-MAD, first guess at the structure, which DFT may not use (12 atoms): 18 s on 4 vCPUs (Intel Xeon).", "r²SCAN single point, 3 runs (12 atoms): from 19 s (192 k-points, light settings) to 26 s (48 k-points, spin-polarised) on 4 vCPUs (Intel Xeon), summing to 70 s.", "r²SCAN single point, 2 runs (12 atoms, 192 k-points, spin-polarised, light settings): 9 s each on 16 vCPUs (Intel Xeon).", "r²SCAN relaxation, 3 runs (12 atoms): from 8 s (96 k-points, 5 steps) to 37 s (480 k-points, 5 steps) on 16 vCPUs (Intel Xeon), summing to 71 s.", "r²SCAN single point with band energies (12 atoms, 300 k-points, bands at 330 k-points): 30 s on 16 vCPUs (Intel Xeon).", "r²SCAN single point with density of states (12 atoms, 108 k-points, 864-point k-mesh for the density of states): 18 s on 16 vCPUs (Intel Xeon).", "r²SCAN+SOC single point with density of states (12 atoms, 108 k-points, 864-point k-mesh for the density of states): 80 s on 16 vCPUs (Intel Xeon).", "Together these used 64 vCPU-minutes."]}}